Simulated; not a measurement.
{"formula": "C9H13NO6S", "space_group": "P2_1", "property": "electric field gradients and quadrupole couplings", "method": {"name": "r²SCAN+rVV10", "program": "dft", "known_error": "In our tests on 74 crystals, 83 quadrupole couplings of various elements lay typically 10% from the measured ones, and within 25% four times in five, though small ones can be far off."}, "notes": ["The gradients are for atoms at rest. Vzz is the tensor's principal value of largest size. A coupling is the size of eQVzz/h, for the isotope's tabulated quadrupole moment Q (Stone, IAEA, INDC(NDS)-0833, 2021). A site's number counts its element's sites in the structure's order.", "Our tests had no ²H, and no ¹⁴N in a molecule. Where water or a CH₃, NH₃ or NH₄ group turns, a measured coupling is an average, and can be far smaller.", "The remaining notes are on the crystal's structure and ground state.", "In a crystal of molecules, the gap in r²SCAN+rVV10 was typically 35 to 45% narrower than by G₀W₀ in our tests."], "caution": "Some of these results are doubtful; see the notes after them.", "structure": {"cell": {"a": 6.366, "b": 7.543, "c": 11.476, "beta": 94.21}, "sites": [["C", "2a", 0.0593, 0, 0.4625], ["C", "2a", 0.0673, 0.0361, 0.5814], ["C", "2a", 0.0888, 0.1326, 0.1959], ["C", "2a", 0.2188, 0.9935, 0.2691], ["C", "2a", 0.2253, 0.2843, 0.1605], ["C", "2a", 0.2328, 0.0325, 0.3979], ["C", "2a", 0.2509, 0.1066, 0.636], ["C", "2a", 0.4171, 0.1001, 0.4549], ["C", "2a", 0.4265, 0.1383, 0.5733], ["H", "2a", 0.0379, 0.6843, 0.7544], ["H", "2a", 0.0673, 0.5105, 0.3685], ["H", "2a", 0.0837, 0.4458, 0.581], ["H", "2a", 0.1017, 0.9789, 0.0456], ["H", "2a", 0.1248, 0.4649, 0.8883], ["H", "2a", 0.0777, 0.6449, 0.9666], ["H", "2a", 0.141, 0.8656, 0.2531], ["H", "2a", 0.383, 0.8968, 0.954], ["H", "2a", 0.376, 0.983, 0.2374], ["H", "2a", 0.3982, 0.7591, 0.0547], ["H", "2a", 0.4088, 0.4625, 0.2202], ["H", "2a", 0.4311, 0.6938, 0.3836], ["H", "2a", 0.447, 0.6249, 0.5945], ["O", "2a", 0.0619, 0.1119, 0.8295], ["O", "2a", 0.2507, 0.3187, 0.059], ["O", "2a", 0.2778, 0.3675, 0.7812], ["O", "2a", 0.2982, 0.8249, 0.003], ["O", "2a", 0.3172, 0.3674, 0.2512], ["O", "2a", 0.4464, 0.0937, 0.8444], ["N", "2a", 0.0087, 0.5506, 0.9118], ["S", "2a", 0.2549, 0.1743, 0.7837]], "relaxed_in": "r²SCAN+rVV10", "starting_structure": "a measured one from the Crystallography Open Database"}, "values": {"sites": {"C1": {"Vzz_1e21_V_per_m2": 2.9, "asymmetry": 0.05}, "C2": {"Vzz_1e21_V_per_m2": 3.17, "asymmetry": 0.21}, "C3": {"Vzz_1e21_V_per_m2": 2.94, "asymmetry": 0.27}, "C4": {"Vzz_1e21_V_per_m2": 1.52, "asymmetry": 0.83}, "C5": {"Vzz_1e21_V_per_m2": 3.75, "asymmetry": 0.74}, "C6": {"Vzz_1e21_V_per_m2": 2.93, "asymmetry": 0.4}, "C7": {"Vzz_1e21_V_per_m2": -2.09, "asymmetry": 0.33}, "C8": {"Vzz_1e21_V_per_m2": 2.9, "asymmetry": 0.11}, "C9": {"Vzz_1e21_V_per_m2": 2.85, "asymmetry": 0.15}, "H1": {"Vzz_1e21_V_per_m2": 2.64, "asymmetry": 0.06, "isotope": "2H", "quadrupole_coupling_size_MHz": 0.183, "highest_NQR_line_MHz": 0.14}, "H2": {"Vzz_1e21_V_per_m2": 2.8, "asymmetry": 0.04, "isotope": "2H", "quadrupole_coupling_size_MHz": 0.193, "highest_NQR_line_MHz": 0.147}, "H3": {"Vzz_1e21_V_per_m2": 2.81, "asymmetry": 0.06, "isotope": "2H", "quadrupole_coupling_size_MHz": 0.194, "highest_NQR_line_MHz": 0.148}, "H4": {"Vzz_1e21_V_per_m2": 2.55, "asymmetry": 0.05, "isotope": "2H", "quadrupole_coupling_size_MHz": 0.176, "highest_NQR_line_MHz": 0.134}, "H5": {"Vzz_1e21_V_per_m2": 2.68, "asymmetry": 0.01, "isotope": "2H", "quadrupole_coupling_size_MHz": 0.185, "highest_NQR_line_MHz": 0.14}, "H6": {"Vzz_1e21_V_per_m2": 2.95, "asymmetry": 0.07, "isotope": "2H", "quadrupole_coupling_size_MHz": 0.204, "highest_NQR_line_MHz": 0.157}, "H7": {"Vzz_1e21_V_per_m2": 2.63, "asymmetry": 0.05, "isotope": "2H", "quadrupole_coupling_size_MHz": 0.182, "highest_NQR_line_MHz": 0.139}, "H8": {"Vzz_1e21_V_per_m2": 3.88, "asymmetry": 0.1, "isotope": "2H", "quadrupole_coupling_size_MHz": 0.268, "highest_NQR_line_MHz": 0.208}, "H9": {"Vzz_1e21_V_per_m2": 2.62, "asymmetry": 0.04, "isotope": "2H", "quadrupole_coupling_size_MHz": 0.181, "highest_NQR_line_MHz": 0.137}, "H10": {"Vzz_1e21_V_per_m2": 3.73, "asymmetry": 0.12, "isotope": "2H", "quadrupole_coupling_size_MHz": 0.258, "highest_NQR_line_MHz": 0.201}, "H11": {"Vzz_1e21_V_per_m2": 2.53, "asymmetry": 0.15, "isotope": "2H", "quadrupole_coupling_size_MHz": 0.174, "highest_NQR_line_MHz": 0.137}, "H12": {"Vzz_1e21_V_per_m2": 2.88, "asymmetry": 0.06, "isotope": "2H", "quadrupole_coupling_size_MHz": 0.199, "highest_NQR_line_MHz": 0.152}, "H13": {"Vzz_1e21_V_per_m2": 2.87, "asymmetry": 0.07, "isotope": "2H", "quadrupole_coupling_size_MHz": 0.198, "highest_NQR_line_MHz": 0.152}, "O1": {"Vzz_1e21_V_per_m2": 12.0, "asymmetry": 0.05, "isotope": "17O", "quadrupole_coupling_size_MHz": 7.4, "highest_NQR_line_MHz": 2.22}, "O2": {"Vzz_1e21_V_per_m2": -14.8, "asymmetry": 0.05, "isotope": "17O", "quadrupole_coupling_size_MHz": 9.14, "highest_NQR_line_MHz": 2.74}, "O3": {"Vzz_1e21_V_per_m2": 12.2, "asymmetry": 0.17, "isotope": "17O", "quadrupole_coupling_size_MHz": 7.56, "highest_NQR_line_MHz": 2.26}, "O4": {"Vzz_1e21_V_per_m2": -13.9, "asymmetry": 0.82, "isotope": "17O", "quadrupole_coupling_size_MHz": 8.58, "highest_NQR_line_MHz": 2.34}, "O5": {"Vzz_1e21_V_per_m2": 12.3, "asymmetry": 0.26, "isotope": "17O", "quadrupole_coupling_size_MHz": 7.6, "highest_NQR_line_MHz": 2.25}, "O6": {"Vzz_1e21_V_per_m2": 12.5, "asymmetry": 0.22, "isotope": "17O", "quadrupole_coupling_size_MHz": 7.74, "highest_NQR_line_MHz": 2.3}, "N": {"Vzz_1e21_V_per_m2": 2.81, "asymmetry": 0.26, "Vzz_axis": "towards a neighbouring C", "isotope": "14N", "quadrupole_coupling_size_MHz": 1.39, "highest_NQR_line_MHz": 1.13}, "S": {"Vzz_1e21_V_per_m2": 2.08, "asymmetry": 0.53, "isotope": "33S", "quadrupole_coupling_size_MHz": 3.49, "highest_NQR_line_MHz": 1.82}}}, "ground_state": {"method": "r²SCAN+rVV10", "program": "dft", "energy_above_hull_meV_per_atom": 149, "magnetic_order": "none"}, "notes_on_the_results": {"notes": ["By Löwdin's projections, N's p orbital along the axis of Vzz holds 1.25 electrons, and the two across it 1.42 each on average. These counts move charge from anions to cations, so they compare only between sites with like neighbours, and to about 0.03 electron. In our tests an imbalance of under 0.2 electron followed the gradient poorly.", "Where the asymmetry is near 1, Vzz's sign and axis say little."]}, "run_times": {"this_property": ["r²SCAN+rVV10 single point with electric field gradients (60 atoms, 72 k-points): 21 s on 16 vCPUs (AMD EPYC).", "r²SCAN+rVV10 single point (60 atoms, 72 k-points): 35 s on 16 vCPUs (AMD EPYC).", "Together these used 15 vCPU-minutes."]}}